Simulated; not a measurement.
{"formula": "Ni3Ge", "space_group": "Fm-3m", "property": "relaxed structure and formation energy", "method": {"name": "r²SCAN", "program": "dft", "known_error": "On alloys and other crystals with few anions or none in our tests, it missed measured formation enthalpies by 0.05 eV per atom and volumes by 1.5% on average. Its competing phases and elements may have used any of our builds. Put on one zero, their energies agreed within 0.13 meV per atom in nine of ten, but about one magnetic run in fifty ended in another state."}, "notes": ["A learned potential took the relaxation's first steps, and DFT finished it. No distortion of lower symmetry was looked for, except any that an order of spins or orbitals brings, so the crystal may be unstable against one.", "The hull is built from a list of measured and predicted phases of these elements, in the same method. Most of those were relaxed by a learned potential and then loosely by DFT, which in a few left the potential's cell as it was.", "In our tests the cohesive energies of 22 transition metals missed by 0.4 eV per atom on average, and a compound carries its elements' errors in proportion.", "The states at the Fermi level are averaged over about 0.1 eV.", "A label such as Ni1 counts that element's sites, in the structure's order.", "The formation energy is relative to ferromagnetic fcc Ni and diamond Ge."], "structure": {"cell": {"a": 5.617}, "sites": [["Ni", "4a", 0, 0, 0], ["Ni", "8c", 0.25, 0.25, 0.25], ["Ge", "4b", 0.5, 0.5, 0.5]], "relaxed_in": "r²SCAN", "before_relaxation": {"source": "a calculated one from the Open Quantum Materials Database", "space_group": "Fm-3m", "cell": {"a": 5.692}, "sites": [["Ni", "4a", 0, 0, 0], ["Ni", "8c", 0.25, 0.25, 0.25], ["Ge", "4b", 0.5, 0.5, 0.5]]}}, "values": {"formation_energy_eV_per_atom": -0.167, "energy_above_hull_meV_per_atom": 77, "cohesive_energy_eV_per_atom": 4.63, "band_gap_eV": 0.0, "states_at_fermi_level_per_eV_per_atom": 0.66, "unenhanced_sommerfeld_coefficient_mJ_per_K2_per_mol_of_atoms": 1.56, "density_g_per_cm3": 9.32, "volume_Å3_per_atom": 11.08, "magnetic_order": "none", "dimensions_of_bonding": 3, "is_polar": false, "nearest_neighbours_Å": {"Ni–Ge": 2.43, "Ni–Ni": 2.43}, "neighbours": {"Ni1": "8 Ni at 2.43 Å and 6 Ge at 2.81 Å", "Ni2": "10 Ni (4 at 2.43 and 6 at 2.81 Å) and 4 Ge at 2.43 Å", "Ge": "14 Ni (8 at 2.43 and 6 at 2.81 Å)"}, "shortest_distances_of_other_pairs_Å": {"Ge–Ge": 3.97}, "lowest_mixture_of_other_formulas": [{"formula": "Ni31Ge12", "space_group": "P321", "share_of_atoms": 0.896, "formation_energy_eV_per_atom": -0.231, "structure_is_by_analogy": true}, {"formula": "Ni", "share_of_atoms": 0.104}], "energy_above_that_mixture_meV_per_atom": 40}, "measured": ["Measured on Ni3Ge (Pm-3m): formation enthalpy -117 kJ/mol."], "notes_on_the_results": {"notes": ["The crystal lies 77 meV per atom above another structure of this formula, one from the Materials Project in space group Pm-3m. That structure has a formation energy of −0.244 eV per atom and 11.0 Å³ per atom, and is listed with 4 atoms in its primitive cell. On its own mesh of k-points, that structure's gap is zero in r²SCAN. The Materials Project or the COD lists a sample in that space group.", "No lower state came from starting with parallel or opposed spins."]}, "run_times": {"relaxation_and_ground_state": ["The learned potential PET-OMat, first guess at the structure, which DFT may not use (4 atoms): 9 s on 4 vCPUs (AMD EPYC).", "r²SCAN single point, 8 runs: from 4 s (4 atoms, 6×6×6 k-mesh, spin-polarised) to 17 s (8 atoms, 512 k-points, spin-polarised, light settings) on 4 vCPUs (Intel Xeon), summing to 67 s.", "r²SCAN relaxation, 2 runs (4 atoms): 8 s (1,024 k-points, 8 steps) and 15 s (17×17×17 k-mesh, 5 steps) on 4 vCPUs (Intel Xeon).", "r²SCAN single point with band energies (4 atoms, 1,024 k-points, bands at 177 k-points): 7 s on 4 vCPUs (Intel Xeon).", "Together these used 7.1 vCPU-minutes."]}}